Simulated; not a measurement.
{"formula": "Mg2SnS4", "space_group": "Pnma", "property": "point defect", "of": {"defect": "Li on Mg's site", "site": ["Mg", "4c", 0.2306, 0.25, 0.4987]}, "method": {"name": "HSE06 supercell at one k-point, with the atoms held where r²SCAN left them after a search in PBEsol, and corrected for its size", "program": "VASP 6.6.1, with our DFT code for the band gap and the permittivities, and pydefect 0.10.1 for the correction"}, "notes": ["VASP then ran HSE06 on three of the defect's structures and on the perfect cell, with the atoms held. Those are the states that were stable in r²SCAN or might become so, and the hybrid hasn't tested any other charge. The valence-band top is the perfect cell's highest level, moved by r²SCAN's step from its k-point to the true top, and the gap of 3.2 eV is HSE06's by our DFT code. These values leave out spin–orbit coupling, which hardly changes the ground state's gap.", "This Li has no valence electron left to give once the defect's charge is −1, so at +1 the further holes are on the host's atoms. Only the nearest neighbours are listed, so longer bonds may be left out.", "The remaining notes are on the crystal's structure and ground state.", "The gap in r²SCAN is typically 20 to 30% too narrow, by our tests."], "caution": "Some of these results are doubtful; see the notes after them.", "structure": {"cell": {"a": 13.011, "b": 7.541, "c": 6.242}, "sites": [["Mg", "4a", 0, 0, 0], ["Mg", "4c", 0.2306, 0.25, 0.4987], ["Sn", "4c", 0.41, 0.25, 0.9247], ["S", "4c", 0.0752, 0.25, 0.7511], ["S", "4c", 0.4078, 0.25, 0.3036], ["S", "8d", 0.1683, 0.5041, 0.2428]], "relaxed_in": "r²SCAN", "starting_structure": "a calculated one from the Materials Project"}, "values": {"host_band_gap_eV": 3.24, "stable_charges": [1, -1], "transition_levels": [{"charges": "+1/-1", "above_valence_band_eV": 0.87, "below_conduction_band_eV": 2.37}]}, "ground_state": {"method": "r²SCAN", "program": "our DFT code", "energy_above_hull_meV_per_atom": 10, "magnetic_order": "none"}, "notes_on_the_results": {"notes": ["Charges from +3 to −1 were calculated, in a supercell of 56 atoms whose images lie 9.8 Å apart. There, at one mean-value k-point, away from Γ, VASP relaxed 17 defect structures with PBEsol, and then, with r²SCAN, the best at each charge that the defect held. A relaxation stops, often at its first step in the second functional, once it is predicted to gain under 4 meV more in the first or 8 meV in the second, and that gain is counted. One that runs out of steps may have up to 50 meV left. The size correction (after Kumagai and Oba) uses a static permittivity of 9.5 to 10.8 by axis. Of two sites it is on the one that is lowest at a charge of −1, by 0.10 eV in PBEsol. Its other charges were started only there, and on another site its levels may differ.", "As the Fermi level rises through the gap, the defect's charge goes from +1 to −1. (+1/−1) lies 0.87 eV above the valence-band top and 2.37 eV below the conduction-band bottom. It takes more than one electron at once (negative U), and there the charge 0 lies 0.52 eV higher.", "Counting from the valence-band top, the study from r²SCAN's energies, in the same gap, has (+1/−1) at 0.79 eV.", "At a charge of −1, it has 6 S at 2.56 to 2.91 Å, where Mg had 6 S at 2.56 to 2.74 Å. At a charge of +1, it has 5 S at 2.38 to 2.61 Å, where Mg had 6 S at 2.56 to 2.74 Å (of which 1 S is now 3.12 Å away), and lies 0.6 Å off the site, and 2 S atoms have moved 0.9 to 1.0 Å off their sites, and two S have formed a bond of 2.07 Å.", "HSE06 often makes so wide a gap too narrow, by a few tenths of an eV or, in the widest, by over 2 eV, so levels may lie further from one edge or both than is given, and one just inside the true gap may be missed."], "on_the_method": {"known_error": "Only two deep acceptors' levels were checked, which were 0.06 and 0.13 eV deeper than measured."}}, "run_times": {"this_property": ["Our DFT code, r²SCAN single point (28 atoms, 18 k-points): 11 s on 4 vCPUs (AMD EPYC).", "Our DFT code, HSE06 single point (28 atoms, 18 k-points): 98 s on 32 vCPUs (Intel Xeon).", "Our DFT code, r²SCAN single point with band energies (28 atoms, 32 k-points, bands at 4 k-points): 16 s on 4 vCPUs (AMD EPYC).", "Our DFT code, r²SCAN DFPT Γ-point phonons, permittivity and Born charges with their ground state (28 atoms, 24 k-points, further k-points of its own for the field's response): 2.8 min on 16 vCPUs (AMD EPYC).", "pydefect, finite-size charge corrections, 27 runs: 2 to 3 s each on 4 vCPUs, summing to 60 s.", "Its runs, timed or not, include those on the perfect crystal, and the semilocal search for the defect's structures."]}}